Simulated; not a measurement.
{"title": "Self-diffusion of Ti in Ti₅Si₃, by Ti vacancies", "series": ["Guests in Ti₅Si₃, on the Ti site"], "method": "Plane-wave PAW DFT in our DFT code, in a neutral periodic cell of the ideal crystal, of fixed size, at 0 K, with no zero-point energy or spin–orbit coupling. The learned potential PET-OMat-S 1.0 proposed starting structures, and gives none of the values. r²SCAN relaxed them with quicker settings: a 2×2×2 k-mesh, a smearing of 0.2 eV, coarser grids, larger cores for a host's late metals, and plane waves that fade out around 390 eV. r²SCAN's energies are single points at those structures, on a 5×5×5 mesh (interpolated from a coarser one) with that cutoff at 390 eV and a search for lower electronic and magnetic states, and are extrapolated from a smearing of 0.1 eV to none. PBEsol, RPBE and optB86b-vdW gave single points on the coarse mesh, with spin only where r²SCAN has moments and with those structures stretched to each one's own lattice, and take r²SCAN's correction for the mesh.", "search": "The potential found 24 forms and tried 105 paths between them. r²SCAN then made 17 relaxations, screened the saddles that could matter by single points, and made 8 climbing-image elastic bands, from bent starts. No saddle's vibrations were calculated. The search allows one vacancy, within 5.7 Å of the guest, and at most one host atom on a wrong site, so it leaves out clusters of vacancies. This is diffusion through the perfect lattice, while in a real film grain boundaries are often much faster.", "definitions": "The guest is one marked atom of the host's. The migration barrier is the highest saddle of the lowest path found on which the guest can travel without end, over the defect's lowest form. The activation energy also has the cost of making the vacancy. A removed host atom goes to a reservoir at either of two limits. Each is where the host meets that pure element (hexagonal close-packed Ti; diamond-cubic Si) or, if that comes first, where the other element's vacancies cost nothing. Each method has its own limits, which are named as in r²SCAN. These are outer bounds, which ignore antisites, the host's other compounds and any that the guest would form. A relaxation volume is by how much the defect would swell the crystal at a fixed shape (which the bulk modulus also assumes), and directions are on the conventional cell's three axes.", "known_errors": "Against measurements, the main method's activation energies with equilibrium vacancies, taken at a pure element's chemical potential or midway between the two and not at these records' narrower limits, were 51% off on average (2.25 eV, and at worst 101% too high, for Mo in MoSi₂) for 10 cases in TiC, ZrC, NbC, NiAl, MoSi₂, TiSi₂, CoSi₂ and TiN, and 9 were too high. That misses our mark for the values. The other functionals erred alike. The cell's size and the search's limits explain a part. The rest, which wasn't tested, is probably that real samples are off stoichiometry, and diffuse by clusters of defects or along boundaries. So diffusion in a real film may be many decades faster. The barrier wasn't checked apart from the other terms. In tests, a final mesh 1.6 times as dense moved 9 barriers by 0.01 eV on average (0.4% of their size, and 0.03 eV at most), and 21 vacancies' formation energies by 0.03 eV on average (1.4% of their size, and 0.13 eV at most). Cells of twice the size moved 14 barriers by 0.09 eV on average (3.0% of their size, and 0.39 eV at most), and 12 vacancies' formation energies by 0.07 eV on average (2.3% of their size, and 0.29 eV at most). VASP in our DFT code's place moved 7 barriers by 0.01 eV on average (0.3% of their size, and 0.02 eV at most), and 4 vacancies' formation energies by 0.01 eV on average (0.3% of their size, and 0.02 eV at most). The search can miss a lower path or form. Of 53 routes that a test searched again, twice as hard and with other potentials, 4 ended with a saddle or a resting form over 0.1 eV lower, and 2 with one that much higher, by up to 23% of the barrier. ", "host": {"name": "Ti₅Si₃", "structure": "Mn₅Si₃ type", "space_group": "P6_3/mcm (193)", "r²SCAN lattice constants, Å": [7.444, 7.444, 5.113], "r²SCAN bulk modulus, GPa": 148, "supercell": "144 sites, at least 12.89 Å from their images", "formation energy, eV per atom": {"r²SCAN": -0.81, "PBEsol": -0.84, "RPBE": -0.75, "optB86b-vdW": -0.78}, "r²SCAN chemical potentials, in eV from the pure elements'": {"Ti-rich": {"Ti": 0.0, "Si": -2.17}, "Si-rich": {"Ti": -1.3, "Si": 0.0}}}, "values": {"migration barrier, eV": {"r²SCAN": 2.87, "PBEsol": 2.88, "RPBE": 2.7, "optB86b-vdW": 2.75}, "vacancy's formation energy, eV": {"against pure Ti": {"r²SCAN": 2.87, "PBEsol": 3.0, "RPBE": 2.67, "optB86b-vdW": 2.82}, "Ti-rich": {"r²SCAN": 2.87, "PBEsol": 3.0, "RPBE": 2.67, "optB86b-vdW": 2.82}, "Si-rich": {"r²SCAN": 1.56, "PBEsol": 1.66, "RPBE": 1.47, "optB86b-vdW": 1.58}}, "activation energy with equilibrium vacancies, eV": {"Ti-rich": {"r²SCAN": 5.73, "PBEsol": 5.89, "RPBE": 5.37, "optB86b-vdW": 5.57}, "Si-rich": {"r²SCAN": 4.43, "PBEsol": 4.54, "RPBE": 4.17, "optB86b-vdW": 4.33}}, "directions": "That barrier is for travel along [0 0 1] or any equivalent. A vacancy that goes further than 5.7 Å from the guest wasn't tried, and might open more directions at that barrier.", "migration barrier in all three dimensions (an upper bound), eV": {"r²SCAN": 3.16, "PBEsol": 3.04, "RPBE": 2.85, "optB86b-vdW": 2.98}, "agreement": "r²SCAN, PBEsol, RPBE and optB86b-vdW put the migration barrier from 2.70 to 2.88 eV, a spread of 6% of r²SCAN's value."}, "rates": {"about": "Each is log₁₀ of a rate in s⁻¹, as ν exp(−E/kT) with that functional's energy. ν is 4.4 THz, the frequency in a sine-shaped well of the limiting hop's r²SCAN height, length and mass. That leaves out the entropy and the number of equivalent hops, which can add two or more decades, and an error of 0.1 eV is 0.75 decades at 400 °C.", "one vacancy's passages over the highest saddle": {"100 °C": {"r²SCAN": -26.1, "PBEsol": -26.3, "RPBE": -23.9, "optB86b-vdW": -24.5}, "400 °C": {"r²SCAN": -8.8, "PBEsol": -8.9, "RPBE": -7.6, "optB86b-vdW": -7.9}, "800 °C": {"r²SCAN": -0.8, "PBEsol": -0.9, "RPBE": -0.0, "optB86b-vdW": -0.3}}}, "the lowest form, in r²SCAN": {"form": "The guest is on a site of Ti, 0.01 Å from its centre. Empty site: Ti (4.3 Å from the guest).", "guest's nearest atoms' distances, Å": {"Ti": [2.56, 2.56, 3.11, 3.11, 3.12, 3.12, 3.13, 3.13], "Si": [2.6, 2.61, 2.62, 2.63, 2.63, 2.63]}, "guest's moment, μB": 0.0, "relaxation volume, Å³": -5.7, "atoms around the guest (x y z from it, Å)": "Ti -0.01 0.00 2.56; Ti 0.00 0.01 -2.56; Si 1.47 -1.76 1.23; Si 2.26 -0.39 -1.23; Si -1.47 -1.76 -1.28; Si 0.80 2.15 1.28; Si -0.82 2.15 -1.28; Si -2.27 -0.37 1.28; Ti 1.85 2.14 -1.28; Ti -0.93 -2.68 1.28; Ti 0.91 -2.69 -1.29; Ti 2.79 0.56 1.29; Ti -1.87 2.16 1.28; Ti -2.81 0.54 -1.28"}, "the highest saddle, in r²SCAN": {"on a hop in which": "an atom of Ti moves 3.23 Å", "that atom's nearest atoms' distances, Å": {"Si": [2.49, 3.05, 3.05], "Ti": [2.58, 3.0, 3.01]}, "guest's nearest atoms' distances, Å": {"Si": [2.55, 2.57, 2.69, 2.75, 2.75], "Ti": [3.11, 3.13, 3.13, 3.13, 3.14, 3.16, 3.18, 3.21, 3.22]}, "guest's moment, μB": 0.05, "relaxation volume, Å³": 1.6, "atoms around the guest (x y z from it, Å)": "Si 2.01 1.57 0.00; Si -2.38 -0.95 0.08; Si 1.33 -2.34 0.00; Si 0.38 -0.85 -2.58; Si 0.53 -0.96 2.53; Ti 2.76 -0.58 -1.31; Ti 2.80 -0.58 1.25; Ti 0.94 1.57 2.54; Ti -0.96 -2.69 -1.29; Ti 0.00 3.14 0.00; Ti -0.92 -2.74 1.26; Ti -1.86 -0.04 2.58; Ti -2.80 1.57 0.12; Ti 1.10 1.57 -2.58; Ti -1.48 1.57 -2.59"}, "path": {"about": "Energies here are r²SCAN's with the quicker settings, over form A, which is the lowest with the final ones. These hops can be repeated without end, and each round advances the guest by 2.56 Å along [0 0 1] on average.", "forms": {"A": {"energy, eV": 0.0, "form": "The guest is on a site of Ti, 0.01 Å from its centre. Empty site: Ti (4.3 Å from the guest)."}, "B": {"energy, eV": 0.81, "form": "The guest is on a site of Ti, 0.01 Å from its centre. Empty site: Ti (4.5 Å from the guest)."}, "C": {"energy, eV": 0.82, "form": "The guest is on a site of Ti, 0.03 Å from its centre. Empty site: Ti (3.2 Å from the guest)."}, "D": {"energy, eV": 0.82, "form": "The guest is on a site of Ti, 0.04 Å from its centre. Empty site: Ti (3.2 Å from the guest)."}}, "hops": [{"from": "B", "to": "C", "in which": "an atom of Ti moves 3.2 Å", "top, eV": 2.85}, {"from": "C", "to": "B", "in which": "an atom of Ti moves 3.2 Å", "top, eV": 2.85}, {"from": "B", "to": "D", "in which": "an atom of Ti moves 3.23 Å", "top, eV": 2.86}, {"from": "D", "to": "D", "in which": "the guest moves 3.19 Å", "top, eV": 2.85}, {"from": "D", "to": "B", "in which": "an atom of Ti moves 3.23 Å", "top, eV": 2.86}]}, "run_times": ["r²SCAN relaxation of the perfect supercell, in our DFT code (144 atoms): 132 s on 16 vCPUs (AMD EPYC).", "r²SCAN single points at the full cutoff, on the fine mesh with a search for lower electronic states, and on the coarse mesh, in our DFT code, 8 runs (143 to 144 atoms): 1,320 to 3,563 s each on 32 vCPUs (AMD EPYC, Intel Xeon).", "single points in PBEsol, RPBE, optB86b-vdW, in our DFT code, 3 runs (143 to 144 atoms): 230 to 11,724 s each on 8 vCPUs (AMD EPYC, Intel Xeon).", "relaxations of a reference crystal or molecule in each functional, in our DFT code, 6 runs (2 to 16 atoms): 5 to 34 s each on 8 vCPUs (AMD EPYC).", "a search for forms and paths with the learned potential PET-OMat-S 1.0, which only proposes structures (143 atoms): 801 s on 8 vCPUs (AMD EPYC).", "a stretch of the search for the lowest path, which is many r²SCAN relaxations and elastic bands, in our DFT code, 9 runs (143 atoms): 465 to 5,656 s each on 16 vCPUs (AMD EPYC, Intel Xeon).", "a search for single sites' forms with the learned potential PET-OMat-S 1.0, which only proposes structures (143 atoms): 348 s on 4 vCPUs (AMD EPYC).", "r²SCAN relaxations of one site, in our DFT code (143 atoms): 1,267 s on 8 vCPUs (AMD EPYC)."]}